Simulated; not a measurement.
{"formula": "Ca2MgMoO6", "space_group": "P2_1/c", "property": "Bader charges", "method": {"name": "r²SCAN, with Bader's analysis of the density", "program": "our DFT code", "known_error": "In our tests on over 100 crystals, our DFT code's and VASP's mean charges of an element differed by 0.01 e in the median, and by about 0.3 e at most, in perchlorates, where our DFT code's match a calculation with all the electrons."}, "notes": ["A Bader charge is not an oxidation state: in a salt it's usually smaller, and in an alloy it also counts how the atoms share the space.", "Our own script averages the atoms' charges, and gives any maximum of the density on a bond between two like atoms of a non-metal or metalloid to those atoms.", "The remaining notes are on the crystal's structure and ground state.", "The gap in r²SCAN is typically 20 to 30% too narrow, by our tests."], "structure": {"cell": {"a": 5.39, "b": 5.551, "c": 9.378, "beta": 124.97}, "sites": [["Ca", "4e", 0.236, 0.0523, 0.7479], ["Mg", "2a", 0, 0, 0], ["Mo", "2d", 0.5, 0, 0.5], ["O", "4e", 0.1698, 0.195, 0.4563], ["O", "4e", 0.2592, 0.716, 0.4511], ["O", "4e", 0.348, 0.0272, 0.2595]], "relaxed_in": "r²SCAN", "starting_structure": "a calculated one from the Alexandria database"}, "values": {"mean_charges_e": {"Ca": 1.61, "Mg": 1.76, "Mo": 2.87, "O": -1.31}, "mean_basin_volumes_Å3": {"Ca": 11.4, "Mg": 4.5, "Mo": 8.2, "O": 13.2}}, "ground_state": {"method": "r²SCAN", "program": "our DFT code", "energy_above_hull_meV_per_atom": 0, "magnetic_order": "none"}, "run_times": {"this_property": ["Our DFT code, r²SCAN single point with Bader charges (20 atoms, 180 k-points): 14 s on 16 vCPUs (AMD EPYC)."]}}